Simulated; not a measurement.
{"formula": "Pd5Sb2", "space_group": "C2/m", "property": "electric field gradients and quadrupole couplings", "method": {"name": "r²SCAN", "program": "our DFT code", "known_error": "In our tests on 74 crystals, 83 quadrupole couplings of various elements lay typically 10% from the measured ones, and within 25% four times in five, though small ones can be far off."}, "notes": ["The gradients are for atoms at rest. Vzz is the tensor's principal value of largest size. A coupling is the size of eQVzz/h, for the isotope's tabulated quadrupole moment Q (Stone, IAEA, INDC(NDS)-0833, 2021). A site's number counts its element's sites in the structure's order.", "Spin–orbit coupling is left out, which can move the gradients at and beside Sb. In our tests it moved some heavy elements' by next to nothing, and Bi's in Bi₂Se₃ by over half.", "At Pd1, Pd2, Pd3 and Pd4, a coarser mesh of k-points may change the gradient by up to a quarter, or by 0.04 × 10²¹ V/m² where it is small."], "caution": "Some of these results are doubtful; see the notes after them.", "values": {"sites": {"Pd1": {"Vzz_1e21_V_per_m2": 1.29, "asymmetry": 0.27, "isotope": "105Pd", "quadrupole_coupling_size_MHz": 20.5, "highest_NQR_line_MHz": 6.07}, "Pd2": {"Vzz_1e21_V_per_m2": 4.04, "asymmetry": 0.79, "isotope": "105Pd", "quadrupole_coupling_size_MHz": 64.4, "highest_NQR_line_MHz": 17.6}, "Pd3": {"Vzz_1e21_V_per_m2": -5.63, "asymmetry": 0.19, "isotope": "105Pd", "quadrupole_coupling_size_MHz": 89.8, "highest_NQR_line_MHz": 26.7}, "Pd4": {"Vzz_1e21_V_per_m2": 3.73, "asymmetry": 0.39, "isotope": "105Pd", "quadrupole_coupling_size_MHz": 59.6, "highest_NQR_line_MHz": 17.4}, "Sb1": {"Vzz_1e21_V_per_m2": -9.02, "asymmetry": 0.35, "Vzz_axis": "towards a neighbouring Pd", "isotope": "121Sb", "quadrupole_coupling_size_MHz": 118, "highest_NQR_line_MHz": 34.7}, "Sb2": {"Vzz_1e21_V_per_m2": -7.19, "asymmetry": 0.97, "Vzz_axis": "towards a neighbouring Pd", "isotope": "121Sb", "quadrupole_coupling_size_MHz": 94.4, "highest_NQR_line_MHz": 25.1}}}, "structure": {"cell": {"a": 14.274, "b": 5.676, "c": 6.634, "beta": 117.76}, "sites": [["Pd", "4g", 0, 0.2492, 0], ["Pd", "4i", 0.0898, 0, 0.4253], ["Pd", "4i", 0.3989, 0, 0.2205], ["Pd", "8j", 0.2296, 0.2491, 0.2431], ["Sb", "4i", 0.1248, 0, 0.8569], ["Sb", "4i", 0.3847, 0, 0.6086]], "relaxed_in": "r²SCAN", "starting_structure": "a calculated one from the Open Quantum Materials Database"}, "ground_state": {"method": "r²SCAN", "program": "our DFT code", "energy_above_hull_meV_per_atom": 16, "magnetic_order": "none"}, "notes_on_the_results": {"notes": ["By Löwdin's projections, Sb1's p orbital along the axis of Vzz holds 1.15 electrons, and the two across it 1.09 each on average; Sb2's p orbital along the axis of Vzz holds 1.14 electrons, and the two across it 1.09 each on average. These counts move charge from anions to cations, so they compare only between sites with like neighbours, and to about 0.03 electron. In our tests an imbalance of under 0.2 electron followed the gradient poorly.", "The gradient at Pd1, Pd2, Pd3 and Pd4 is what is left of large parts that cancel. In our repeats of gradients over 0.3 × 10²¹ V/m² that passed our other checks, our DFT code's and VASP's sizes differed by over a quarter at 3 of 36 sites of Pd and 12 of 55 of Pt.", "Where the asymmetry is near 1, Vzz's sign and axis say little.", "The remaining notes are on the crystal's structure and ground state.", "Another structure of this formula, a measured one (COD 9012382) in space group P6_3cm, lies 15 meV per atom below the crystal."]}, "run_times": {"this_property": ["Our DFT code, r²SCAN single point with electric field gradients, 2 runs (14 atoms): 25 s (384 k-points) and 59 s (864 k-points) on 16 vCPUs (Intel Xeon).", "Our DFT code, r²SCAN single point (14 atoms, 384 k-points): 49 s on 16 vCPUs (Intel Xeon).", "Together these used 35 vCPU-minutes."]}}